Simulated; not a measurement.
{"formula": "LiZnP", "space_group": "F-43m", "property": "the gap in a hybrid made for molecules, with unscreened exchange at long range", "method": {"name": "a long-range corrected hybrid, starting from the crystal as relaxed in r²SCAN", "program": "dft", "settings": {"hybrid": "LC-wPBE"}, "run_in": "LC-ωPBE", "as_run": ["The DFT code calculated the crystal as relaxed in r²SCAN, with no atom moved, in LC-ωPBE, which has no exact exchange at short range and 100% at long range, on PBE."], "in_general": "CAM-B3LYP (Yanai et al., 2004) and LC-ωPBE (Vydrov and Scuseria, 2006) lack a crystal's screening. Spin–orbit coupling and zero-point motion are left out. Allowing for those, in our tests CAM-B3LYP's gaps were 1 to 3 eV too wide in semiconductors and main-group oxides, and LC-ωPBE's 4 to 5, reaching 5 and 7 with partly filled d shells. CAM-B3LYP was within about 1 eV in alkali halides and alkaline-earth fluorides. The DFT code gives the levels and the moments. Our own scripts find the band edges, taking levels between the k-mesh's points from a like hybrid of shorter range."}, "notes": ["The DFT code calculated the crystal as relaxed in r²SCAN, with no atom moved, in LC-ωPBE, which has no exact exchange at short range and 100% at long range, on PBE."], "structure": {"cell": {"a": 5.705}, "sites": [["Li", "4a", 0, 0, 0], ["Zn", "4b", 0.5, 0.5, 0.5], ["P", "4c", 0.25, 0.25, 0.25]], "relaxed_in": "r²SCAN", "starting_structure": "a measured one from the Crystallography Open Database"}, "values": {"band_gap_by_LC-ωPBE_in_eV": 5.98}, "notes_on_the_results": {"notes": ["Band gap (LC-ωPBE): 5.98 eV, indirect, from Γ to X. The least direct gap is 7.12 eV, at Γ. r²SCAN's own gap is 1.58 eV, and its least direct gap is 2.17 eV."]}, "run_times": {"this_calculation": ["LC-ωPBE single point (3 atoms, 6×6×6 k-mesh): 4 s on 16 vCPUs (AMD EPYC)."]}}